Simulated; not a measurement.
{"formula": "YSi3N5", "space_group": "P2_12_12_1", "property": "point defect", "of": {"defect": "V on Y's site"}, "method": {"name": "HSE06 supercell at one k-point, with the atoms held where r²SCAN left them after a search in PBEsol, and corrected for its size", "program": "VASP 6.6.1, with our DFT code for the band gap and the permittivities, and pydefect 0.10.1 for the correction", "known_error": "Twelve levels of V to Ni in five semiconductors, none an oxide or halide, lay 0.2 eV too near the valence band on average and up to 0.75."}, "notes": ["Charges from +2 to −2 were calculated, in a supercell of 72 atoms whose images lie 9.1 Å apart. There, at one mean-value k-point, away from Γ, VASP relaxed 30 defect structures with PBEsol, and then, with r²SCAN, the best at each charge that the defect held. A relaxation stops, often at its first step in the second functional, once it is predicted to gain under 4 meV more in the first or 8 meV in the second, and that gain is counted. One that runs out of steps may have up to 50 meV left. The size correction (after Kumagai and Oba) uses a static permittivity of 12.4 to 17.3 by axis.", "VASP then ran HSE06 on five of the defect's structures and on the perfect cell, with the atoms held. Those are the states that were stable in r²SCAN or might become so, with any other spin that lay lowest in PBEsol but that neither of the two could hold, and the hybrid hasn't tested any other charge. The valence-band top is the perfect cell's highest level, moved by r²SCAN's step from its k-point to the true top, and the gap of 5.1 eV is HSE06's by our DFT code.", "Where V has a partly filled d or f shell, its levels are less sure, since its structures and spins come from semilocal functionals, and a hybrid too can misplace such a shell.", "Only the nearest neighbours are listed, so longer bonds may be left out.", "The remaining notes are on the crystal's structure and ground state.", "The gap in r²SCAN is typically 20 to 30% too narrow, by our tests."], "caution": "Some of these results are doubtful; see the notes after them.", "structure": {"cell": {"a": 4.715, "b": 7.74, "c": 11.158}, "sites": [["Y", "4a", 0.0034, 0.0536, 0.3201], ["Si", "4a", 0.0039, 0.7914, 0.5824], ["Si", "4a", 0.0318, 0.6626, 0.8354], ["Si", "4a", 0.0412, 0.9634, 0.0399], ["N", "4a", 0.0782, 0.8431, 0.9163], ["N", "4a", 0.1812, 0.8819, 0.1693], ["N", "4a", 0.183, 0.7045, 0.6994], ["N", "4a", 0.2048, 0.4782, 0.9002], ["N", "4a", 0.2275, 0.1452, 0.9839]], "relaxed_in": "r²SCAN", "starting_structure": "a guess, made by putting other elements into another crystal's structure, and relaxing or resizing it with learned potentials"}, "values": {"host_band_gap_eV": 5.14, "stable_charges": [2, 1, 0, -1, -2], "transition_levels": [{"charges": "+2/+1", "above_valence_band_eV": 0.47, "below_conduction_band_eV": 4.67}, {"charges": "+1/0", "above_valence_band_eV": 0.74, "below_conduction_band_eV": 4.4}, {"charges": "0/-1", "above_valence_band_eV": 2.4, "below_conduction_band_eV": 2.74}, {"charges": "-1/-2", "above_valence_band_eV": 4.82, "below_conduction_band_eV": 0.32}]}, "ground_state": {"method": "r²SCAN", "program": "our DFT code", "energy_above_hull_meV_per_atom": 31, "magnetic_order": "none"}, "notes_on_the_results": {"notes": ["As the Fermi level rises through the gap, the defect's charge goes from +2 to +1, then 0, then −1, then −2. (+2/+1) lies 0.47 eV above the valence-band top and 4.67 eV below the conduction-band bottom. (+1/0) lies 0.74 eV above the valence-band top and 4.40 eV below the conduction-band bottom. (0/−1) lies 2.40 eV above the valence-band top and 2.74 eV below the conduction-band bottom. (−1/−2) lies 4.82 eV above the valence-band top and 0.32 eV below the conduction-band bottom.", "Counting from the valence-band top, the study from r²SCAN's energies, in the same gap, has (+2/+1) at 0.67 eV; (+1/0) at 1.15 eV; (0/−1) at 2.61 eV; (−1/−2) at 4.76 eV. Not all of that study's levels are settled.", "At a charge of +2, with two unpaired electrons and 55% of the atoms' spin on one V, it has 4 N at 1.88 to 2.22 Å, where Y had 6 N at 2.30 to 2.74 Å (of which 2 N are now 3.22 to 3.54 Å away), and lies 0.8 Å off the site. At a charge of +1, with one unpaired electron and 85% of the atoms' spin on one V, it has 4 N at 1.86 to 2.29 Å, where Y had 6 N at 2.30 to 2.74 Å (of which 2 N are now 3.20 to 3.24 Å away), and lies 0.7 Å off the site. At a charge of 0, with two unpaired electrons and 92% of the atoms' spin on one V, it has 4 N at 1.94 to 2.21 Å, where Y had 6 N at 2.30 to 2.74 Å (of which 2 N are now 3.36 to 3.51 Å away), and lies 0.7 Å off the site. At a charge of −1, with three unpaired electrons and 96% of the atoms' spin on one V, it has 4 N at 2.11 to 2.36 Å, where Y had 6 N at 2.30 to 2.74 Å (of which 2 N are now 3.29 to 3.43 Å away), and lies 0.6 Å off the site. At a charge of −2, with four unpaired electrons and 93% of the atoms' spin on one V, it has 4 N at 2.15 to 2.39 Å, where Y had 6 N at 2.30 to 2.74 Å (of which 2 N are now 3.47 to 3.62 Å away), and lies 0.8 Å off the site.", "In the study in r²SCAN, the last hole at a charge of +2 is bound hardly more deeply, if at all, than one that traps itself in the perfect crystal, which gains 0.58 eV with its self-interaction avoided. So it may belong or pass to the host, and that charge may not be stable. In the study in r²SCAN, the last electron at a charge of −2 is bound hardly more deeply, if at all, than one that traps itself in the perfect crystal, which gains 0.51 eV with its self-interaction avoided. So it may belong or pass to the host, and that charge may not be stable. HSE06 often makes so wide a gap too narrow, by a few tenths of an eV or, in the widest, by over 2 eV, so levels may lie further from one edge or both than is given, and one just inside the true gap may be missed."]}, "run_times": {"this_property": ["Our DFT code, r²SCAN single point (36 atoms, 30 k-points): 22 s on 4 vCPUs (AMD EPYC).", "Our DFT code, HSE06 single point with band energies (36 atoms, 18 k-points, bands at 6 k-points): 3.4 min on 16 vCPUs (AMD EPYC).", "Our DFT code, r²SCAN single point with band energies (36 atoms, 72 k-points, bands at 4 k-points): 16 s on 16 vCPUs (AMD EPYC).", "Our DFT code, r²SCAN DFPT Γ-point phonons, permittivity and Born charges with their ground state (36 atoms, 30 k-points, further k-points of its own for the field's response): 2.4 min on 16 vCPUs (AMD EPYC).", "pydefect, finite-size charge corrections, 31 runs: 2 to 4 s each on 4 vCPUs, summing to 80 s.", "Its runs, timed or not, include those on the perfect crystal, and the semilocal search for the defect's structures."]}}